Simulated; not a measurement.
{"formula": "La3PtNTe", "space_group": "P2_1/m", "property": "orbital make-up of the electronic states", "method": {"name": "r²SCAN+rVV10, with Löwdin's projections of the states", "program": "our DFT code", "known_error": "In our tests on 61 crystals, our DFT code and VASP agreed within 0.05 eV on a centre and 1 point on a share nine times in ten, but another choice of orbitals often changes a share by 10 to 60% of itself, and typically moves a centre by 0.1 eV, or by 0.3 for an early metal's d and 0.7 for a metal's p."}, "notes": ["Our DFT code projects the states on free atoms' orbitals, made orthogonal by Löwdin's method, and our own script averages over energy, so counts and shares are approximate.", "A shell's centre is the mean energy of the middle 80% of its filled states, over all its element's atoms, and its marks are the means around their 10% and 90% points. Its count includes its share of the bonds, so a formally empty shell has one too.", "What a shell has below the lowest energy that is counted, as in the 2s bands of N, O and F, is left out, so its count can be short.", "Energies are from the Fermi level, and states are counted down to −12 eV, or −17 for Te 5s. A shell may have gaps between its marks, so its centre is a mean and needn't be a level. Weight in a distant band can pull a mark far out, and the centre too.", "Densities of states are of both spins, and are converged to about 5%, except beside narrow peaks and in dips. Those at the Fermi level are averaged over about 0.1 eV, so beside a steep edge they take in its tail.", "The rest of the states lies in shells that aren't named, such as most elements' outer s, or in no orbital, as between the atoms. Most metals' empty p shells aren't projected on, so their neighbours' counts and shares take in part of that weight.", "The d shell of La is wide enough to take in part of the neighbours' states, so its weight in the filled states and at the Fermi level can be too high.", "The f shell of La is empty in the free atom, so its count is mixed in from other states, and its weight in the filled states and at the Fermi level depends much on the projection.", "These states are calculated without spin–orbit coupling, which would split Pt 5d and Te 5p."], "values": {"filled_shells": {"La 5d": {"electrons_per_atom": 1.8, "centre_eV": -2.83, "lower_mark_eV": -5.4, "upper_mark_eV": -0.3}, "La 4f": {"electrons_per_atom": 0.2, "centre_eV": -2.58, "lower_mark_eV": -3.9, "upper_mark_eV": -0.7}, "Pt 5d": {"electrons_per_atom": 8.9, "centre_eV": -3.67, "lower_mark_eV": -4.2, "upper_mark_eV": -3.1}, "N 2p": {"electrons_per_atom": 3.8, "centre_eV": -2.58, "lower_mark_eV": -3.6, "upper_mark_eV": -1.9}, "Te 5s": {"electrons_per_atom": 1.7, "centre_eV": -11.53, "lower_mark_eV": -11.7, "upper_mark_eV": -11.2}, "Te 5p": {"electrons_per_atom": 4.6, "centre_eV": -3.18, "lower_mark_eV": -4.2, "upper_mark_eV": -2.1}}, "states_at_the_fermi_level_per_eV_per_atom": 0.28, "mean_states_per_eV_per_atom_in_ranges_from_the_fermi_level": {"−1.5 to 0 eV": 0.22, "−0.3 to 0 eV": 0.51, "0 to 0.3 eV": 0.33, "0 to 1.5 eV": 0.72}, "shares_at_the_fermi_level_percent": {"La 5d": 63, "La 4f": 5, "Te 5p": 5, "Pt 5d": 3, "N 2p": 2, "the rest": 23}, "states_at_the_fermi_level_per_eV_per_atom_of_its_element": {"La 5d": 0.35, "La 4f": 0.03, "Pt 5d": 0.042, "N 2p": 0.03, "Te 5s": 0.007, "Te 5p": 0.078}}, "structure": {"cell": {"a": 9.26, "b": 4.21, "c": 9.654, "beta": 103.69}, "sites": [["La", "2e", 0.0695, 0.25, 0.3472], ["La", "2e", 0.3359, 0.25, 0.9812], ["La", "2e", 0.6237, 0.25, 0.3404], ["Pt", "2e", 0.1474, 0.25, 0.6527], ["N", "2e", 0.585, 0.25, 0.1035], ["Te", "2e", 0.6741, 0.25, 0.7238]], "relaxed_in": "r²SCAN+rVV10", "starting_structure": "a calculated one from the Alexandria database"}, "ground_state": {"method": "r²SCAN+rVV10", "program": "our DFT code", "energy_above_hull_meV_per_atom": 101, "magnetic_order": "none"}, "notes_on_the_results": {"notes": ["Within 1.5 eV of the Fermi level the density of states, per eV and atom and averaged over about 0.1 eV, is highest (1.10) at +1.05 eV. Unaveraged, it is under 0.002, as in a gap or a very light band, from about −1.66 to −1.01 eV."]}, "run_times": {"this_property": ["Our DFT code, r²SCAN+rVV10 single point with density of states (12 atoms, 144 k-points, 896-point k-mesh for the density of states): 67 s on 16 vCPUs (AMD EPYC)."]}}